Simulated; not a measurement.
{"formula": "Hf2ZnN", "space_group": "P6_3/mmc", "property": "optical response and colour of a metal", "method": {"name": "r²SCAN", "program": "dft", "known_error": "In our tests on 21 metals, its reflectance near 633 nm missed the measured one by 4 percentage points in the median, but by 19 to 28 in copper, TiN and AuAl₂, and in an earlier test by 38 in VN."}, "notes": ["The spectrum is that of independent particles, without local fields or spin–orbit coupling. The free electrons' damping isn't calculated, but taken as 0.1 eV. The transitions between bands are smeared by 0.1 eV, and their lifetimes, which would smooth peaks and dips, are left out.", "A reflectance is a flat surface's at normal incidence, and the colour is that of its mirror reflection in daylight. They and ε are means over polarisations. The film is free-standing and has that mean ε, and the sunlight is AM1.5G. The sphere is far smaller than the wavelength, and a value for a range is a mean over photon energy. The dip is the lowest clear local minimum from 390 to 750 nm, and its place is only rough.", "The lowest plasmon is taken as the first energy at which ε₁ rises through zero with an ε₂ under 2, or under 5 if that zero is sharp. The strongest peak of energy loss can lie far higher. Over 8 eV ε₁ often grazes zero, so the plasmon can be many eV wide, and another zero could have counted. Its energy hasn't been tested against measurement."], "caution": "The crystal's structure or ground state is in some doubt; see the notes after the results.", "structure": {"cell": {"a": 3.222, "c": 13.821}, "sites": [["Hf", "4f", "1/3", "2/3", 0.5894], ["Zn", "2c", "1/3", "2/3", 0.25], ["N", "2a", 0, 0, 0]], "relaxed_in": "r²SCAN", "starting_structure": "a calculated one from the Open Quantum Materials Database"}, "values": {"unscreened_plasma_energy_of_free_electrons_eV": 3.95, "least_unscreened_plasma_energy_over_polarisations_eV": 2.87, "polarisation_of_plasmon_and_onset": "across c", "lowest_plasmon_eV": 15.54, "interband_onset_eV": null, "reflectance_percent": {"450 nm": 53, "550 nm": 50, "633 nm": 53, "650 nm": 52}, "permittivity_at_633_nm": {"ε1": 1.5, "ε2": 21}, "dip_in_reflectance": {"wavelength_nm": 500, "reflectance_percent": 47}, "interband_ε2": {"0.5 eV": 21, "0.75 eV": 19, "1 eV": 24, "1.25 eV": 29, "1.5 eV": 25, "2 eV": 21, "3 eV": 13, "5 eV": 4.7}, "colour_CIELAB": {"L*": 77, "a*": 5, "b*": -1, "C*": 5}, "sunlight_absorbed_by_an_opaque_piece_percent": 45, "daylight_through_a_10_nm_film_percent": 26, "width_of_hyperbolic_range_eV": 0.0, "absorption_of_a_small_sphere_in_water_um2_per_um3": {"400 to 700 nm": 16, "700 to 1350 nm": 5.4}, "mean_interband_ε2_from_800_to_2500_nm": 24}, "ground_state": {"method": "r²SCAN", "program": "dft", "energy_above_hull_meV_per_atom": 96, "magnetic_order": "none"}, "notes_on_the_results": {"notes": ["The free electrons' plasma energy is 3.95 eV (4.4 across c and 2.9 along c). The plasmon is given for light polarised across c, where the crystal conducts best. That polarisation's ε₁ first rises through zero at 0.91 eV, but with an ε₂ of 22 that is too damped to count as a plasmon. The lowest zero that is sharp, or has little loss, is the plasmon at 15.54 eV.", "Up to 8 eV, the mean ε₂ of the transitions between bands has local peaks of 29 at 1.3 eV and 7.4 at 6.6 eV. For light polarised across c, the ε₂ of the transitions between bands is already over 1 at 0.3 eV, the lowest energy that is looked at, so no onset is given. A clear window, in which it stays under 1 just above the plasmon, is looked for only where the plasmon lies under 5 eV.", "Between 0.5 and 5 eV, a small sphere of it in water absorbs with its most prominent peak at 4.70 eV, where its cross-section for each volume is 78 μm² per μm³ and ε is −2.6 + 4.2i for the polarisation that absorbs most. The sphere's plasmon needs ε₁ near −3.5 and a small ε₂.", "From 4.23 eV to 5.05 eV, ε₁ is negative for one polarisation and positive for another, and that is the widest of several such stretches. But to count as hyperbolic it has to be larger in size than ε₂ in both, and no such range is 0.05 eV wide. Within that stretch it comes nearest at 4.89 eV, where ε is 1.4 + 5.2i across c and −1.0 + 3.6i along c.", "The remaining notes are on the crystal's structure and ground state.", "Another structure of this formula, one built by analogy with a form of Ti₂ZnN, in space group Cmcm, lies 55 meV per atom below the crystal."]}, "run_times": {"this_property": ["r²SCAN single point with independent-particle optics (8 atoms, 784 k-points, 128 bands, k·p interpolation between the k-points): 1.8 min on 4 vCPUs (AMD EPYC)."]}}